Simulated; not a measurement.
{"formula": "LaYMn2Si2", "space_group": "P4mm", "property": "relaxed structure and formation energy", "method": {"name": "r²SCAN", "program": "dft", "known_error": "On magnetic metals in our tests, it missed measured formation enthalpies by 0.08 eV per atom and volumes by 2% on average. Its competing phases and elements may have used any of our builds. Put on one zero, their energies agreed within 0.13 meV per atom in nine of ten, but about one magnetic run in fifty ended in another state."}, "notes": ["A learned potential took the relaxation's first steps, and DFT finished it. No distortion of lower symmetry was looked for, except any that an order of spins or orbitals brings, so the crystal may be unstable against one.", "The hull is built from a list of measured and predicted phases of these elements, in the same method. Most of those were relaxed by a learned potential and then loosely by DFT, which in a few left the potential's cell as it was.", "In our tests the cohesive energies of 22 transition metals missed by 0.4 eV per atom on average, and a compound carries its elements' errors in proportion.", "The states at the Fermi level are averaged over about 0.1 eV.", "A label such as Si1 counts that element's sites, in the structure's order.", "Our list of phases has no other structure of this formula, so none was compared.", "r²SCAN can give a metal moments that are too large, or that the real one lacks, and can choose the wrong order.", "r²SCAN's large moments on Mn made several metals' volumes over 5% too large in our tests."], "values": {"formation_energy_eV_per_atom": -0.623, "energy_above_hull_meV_per_atom": 18, "cohesive_energy_eV_per_atom": 4.6, "band_gap_eV": 0.0, "states_at_fermi_level_per_eV_per_atom": 0.53, "unenhanced_sommerfeld_coefficient_mJ_per_K2_per_mol_of_atoms": 1.26, "density_g_per_cm3": 5.25, "volume_Å3_per_atom": 20.78, "magnetic_order": "antiferromagnetic", "kind_of_order_is_decided_in_this_method": true, "net_moment_μB_per_formula_unit": 0.0, "dimensions_of_bonding": 3, "is_polar": true, "nearest_neighbours_Å": {"Mn–Si": 2.55, "Y–Si": 3.04, "La–Si": 3.09}, "neighbours": {"La": "5 Si (4 at 3.09 and 1 at 3.29 Å), 4 Mn at 3.28 Å and 4 Y at 3.78 Å", "Y": "5 Si (4 at 3.04 and 1 at 3.47 Å), 4 Mn at 3.16 Å and 4 La at 3.78 Å [1 more Si at 3.91 Å]", "Mn": "4 Si (2 at 2.55 and 2 at 2.56 Å), 4 Mn at 2.91 Å, 2 Y at 3.16 Å and 2 La at 3.28 Å", "Si1": "4 Mn at 2.56 Å, 4 Y at 3.04 Å and 1 La at 3.29 Å", "Si2": "4 Mn at 2.55 Å, 4 La at 3.09 Å and 1 Y at 3.47 Å [1 more Y at 3.91 Å]"}, "lowest_mixture_of_other_formulas": [{"formula": "LaMnSi", "space_group": "P4/nmm", "share_of_atoms": 0.5, "formation_energy_eV_per_atom": -0.609, "structure_is_from": "the Materials Project"}, {"formula": "YMnSi", "space_group": "P4/nmm", "share_of_atoms": 0.5, "formation_energy_eV_per_atom": -0.673, "structure_is_from": "the Materials Project"}], "energy_above_that_mixture_meV_per_atom": 18}, "structure": {"cell": {"a": 4.111, "c": 7.377}, "sites": [["La", "1a", 0, 0, 0], ["Y", "1b", 0.5, 0.5, 0.3281], ["Mn", "2c", 0.5, 0, 0.654], ["Si", "1a", 0, 0, 0.4464], ["Si", "1b", 0.5, 0.5, 0.8578]], "relaxed_in": "r²SCAN", "before_relaxation": {"source": "a calculated one from the Alexandria database", "space_group": "P4mm", "cell": {"a": 3.949, "c": 7.64}, "sites": [["La", "1a", 0, 0, 0], ["Y", "1b", 0.5, 0.5, 0.3564], ["Mn", "2c", 0.5, 0, 0.6592], ["Si", "1a", 0, 0, 0.4741], ["Si", "1b", 0.5, 0.5, 0.8395]]}}, "notes_on_the_results": {"notes": ["The formation energy is relative to double hcp La, hcp Y (ferromagnetic in r²SCAN, unlike the real metal; the moments lower that metal by about 40 meV per Y atom), antiferromagnetic δ-Mn (lower in r²SCAN than its usual form) and diamond Si."]}, "run_times": {"relaxation_and_ground_state": ["The learned potential PET-OMat, first guess at the structure, which DFT may not use (6 atoms): 11 s on 4 vCPUs (AMD EPYC).", "r²SCAN single point, 22 runs: from 8 s (6 atoms, 384 k-points, light settings) to 37 s (12 atoms, 196 k-points, spin-polarised, light settings) on 4 vCPUs (AMD EPYC), summing to 8.4 min.", "r²SCAN single point, 10 runs (spin-polarised): from 12 s (12 atoms, 192 k-points, light settings) to 34 s (24 atoms, 96 k-points, light settings) on 16 vCPUs (AMD EPYC), summing to 3.6 min.", "r²SCAN relaxation, 7 runs (spin-polarised): from 14 s (6 atoms, 384 k-points, 5 steps) to 79 s (24 atoms, 98 k-points, 7 steps) on 16 vCPUs (AMD EPYC), summing to 3.8 min.", "r²SCAN single point with band energies (12 atoms, 392 k-points, bands at 103 k-points, spin-polarised): 38 s on 16 vCPUs (AMD EPYC).", "Together these used 2.7 vCPU-hours."]}}